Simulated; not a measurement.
{"formula": "SrMg10Zn2", "space_group": "Fmmm", "property": "Bader charges", "method": {"name": "r²SCAN, with Bader's analysis of the density", "program": "our DFT code", "known_error": "In our tests on over 100 crystals, our DFT code's and VASP's mean charges of an element differed by 0.01 e in the median, and by about 0.3 e at most, in perchlorates, where our DFT code's match a calculation with all the electrons."}, "notes": ["A Bader charge is not an oxidation state: in a salt it's usually smaller, and in an alloy it also counts how the atoms share the space.", "Our own script averages the atoms' charges, and gives any maximum of the density on a bond between two like atoms of a non-metal or metalloid to those atoms.", "Electrons between the atoms, as in an electride, count as an atom's unless the density has a maximum there."], "caution": "Some of these results are doubtful; see the notes after them.", "values": {"mean_charges_e": {"Sr": 1.24, "Mg": null, "Zn": -2.57}, "mean_basin_volumes_Å3": {"Sr": 22.2, "Mg": 15.8, "Zn": 42.1}, "electrons_outside_the_atoms_per_formula_unit": null}, "structure": {"cell": {"a": 5.752, "b": 14.322, "c": 14.405}, "sites": [["Sr", "4a", 0, 0, 0], ["Mg", "8e", 0.25, 0.25, 0], ["Mg", "16m", 0, 0.1046, 0.3853], ["Mg", "16m", 0, 0.1697, 0.1813], ["Zn", "8d", 0.25, 0, 0.25]], "relaxed_in": "r²SCAN", "starting_structure": "a calculated one from the Alexandria database"}, "ground_state": {"method": "r²SCAN", "program": "our DFT code", "energy_above_hull_meV_per_atom": 20, "magnetic_order": "none"}, "notes_on_the_results": {"notes": ["The density has maxima away from the nuclei, whose 3.27 electrons per formula unit belong to no atom.", "Some are so faint that a small change of the density could remove them. Mg has +0.72 e with them and about +0.39 without, so its charge is not settled.", "The basins leave out 11% of the cell, where the density is under 0.001 electrons per bohr³ or belongs to no atom."]}, "run_times": {"this_property": ["Our DFT code, r²SCAN single point with Bader charges (13 atoms, 320 k-points): 22 s on 16 vCPUs (AMD EPYC)."]}}